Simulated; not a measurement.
{"formula": "Y3Pt4In4", "space_group": "Immm", "property": "relaxed structure and formation energy", "method": {"name": "r²SCAN", "program": "our DFT code", "known_error": "On alloys and other crystals with few anions or none in our tests, it missed measured formation enthalpies by 0.05 eV per atom and volumes by 1.5% on average. Its competing phases and elements may have used any of our builds. Put on one zero, their energies agreed within 0.13 meV per atom in nine of ten, but about one magnetic run in fifty ended in another state."}, "notes": ["A learned potential took the relaxation's first steps, and DFT finished it. No distortion of lower symmetry was looked for, except any that an order of spins or orbitals brings, so the crystal may be unstable against one.", "The values with spin–orbit coupling rest on a further run, with no atom moved. All the others leave it out. In our tests on six compounds, our DFT code and VASP differed by 0.01 eV per atom on average in the coupling's effect on the formation energy.", "The hull is built from a list of measured and predicted phases of these elements, in the same method. Most of those were relaxed by a learned potential and then loosely by DFT, which in a few left the potential's cell as it was.", "In our tests the cohesive energies of 22 transition metals missed by 0.4 eV per atom on average, and a compound carries its elements' errors in proportion.", "The states at the Fermi level are averaged over about 0.1 eV.", "A label such as Y1 counts that element's sites, in the structure's order.", "The formation energy is relative to hcp Y (ferromagnetic in r²SCAN, unlike the real metal; the moments lower that metal by about 40 meV per Y atom), fcc Pt and tetragonal In.", "Our list of phases has no other structure of this formula, so none was compared."], "structure": {"cell": {"a": 3.84, "b": 7.951, "c": 15.63}, "sites": [["Y", "2a", 0, 0, 0], ["Y", "4j", 0.5, 0, 0.3898], ["Pt", "4h", 0, 0.2004, 0.5], ["Pt", "4i", 0, 0, 0.2397], ["In", "8l", 0, 0.3039, 0.3322]], "relaxed_in": "r²SCAN", "before_relaxation": {"source": "a calculated one from the Alexandria database", "space_group": "Immm", "cell": {"a": 3.808, "b": 8.028, "c": 15.914}, "sites": [["Y", "2a", 0, 0, 0], ["Y", "4j", 0.5, 0, 0.3915], ["Pt", "4h", 0, 0.2015, 0.5], ["Pt", "4i", 0, 0, 0.2421], ["In", "8l", 0, 0.3042, 0.333]]}}, "values": {"formation_energy_eV_per_atom": -0.986, "energy_above_hull_meV_per_atom": 60, "cohesive_energy_eV_per_atom": 5.05, "band_gap_eV": 0.0, "states_at_fermi_level_per_eV_per_atom": 0.52, "unenhanced_sommerfeld_coefficient_mJ_per_K2_per_mol_of_atoms": 1.24, "density_g_per_cm3": 10.48, "volume_Å3_per_atom": 21.69, "magnetic_order": "none", "formation_energy_with_spin_orbit_eV_per_atom": -0.967, "band_gap_with_spin_orbit_eV": 0.0, "states_at_fermi_level_with_spin_orbit_per_eV_per_atom": 0.52, "dimensions_of_bonding": 3, "is_polar": false, "nearest_neighbours_Å": {"Pt–In": 2.72, "Y–Pt": 3.03}, "neighbours": {"Y1": "4 Pt at 3.06 Å and 8 In at 3.61 Å", "Y2": "6 Pt at 3.03 Å, 4 In at 3.22 Å and 1 Y at 3.44 Å", "Pt1": "2 In at 2.75 Å (145° apart), 6 Y (4 at 3.03 and 2 at 3.06 Å) and 1 Pt at 3.19 Å", "Pt2": "6 In (4 at 2.72 and 2 at 2.82 Å) and 2 Y at 3.03 Å", "In": "4 Pt (2 at 2.72, 1 at 2.75 and 1 at 2.82 Å), 3 In (1 at 3.12 and 2 at 3.32 Å) and 4 Y (2 at 3.22 and 2 at 3.61 Å)"}, "lowest_mixture_of_other_formulas": [{"formula": "YPtIn", "space_group": "P-62m", "share_of_atoms": 0.682, "formation_energy_eV_per_atom": -1.126, "structure_is_from": "the Materials Project"}, {"formula": "YPt2In", "space_group": "P6_3/mmc", "share_of_atoms": 0.182, "formation_energy_eV_per_atom": -1.073, "structure_is_from": "the Materials Project"}, {"formula": "PtIn2", "space_group": "Fm-3m", "share_of_atoms": 0.136, "formation_energy_eV_per_atom": -0.608, "structure_is_from": "the Materials Project"}], "energy_above_that_mixture_meV_per_atom": 60}, "notes_on_the_results": {"notes": ["No lower state came from starting with parallel spins."]}, "run_times": {"relaxation_and_ground_state": ["The learned potential PET-MAD, first guess at the structure, which DFT may not use (11 atoms): 14 s on 4 vCPUs (AMD EPYC).", "Our DFT code, r²SCAN single point, 5 runs (11 atoms): from 12 s (135 k-points, light settings) to 28 s (400 k-points) on 4 vCPUs (AMD EPYC), summing to 1.8 min.", "Our DFT code, r²SCAN relaxation (11 atoms, 160 k-points, 6 steps): 11 s on 16 vCPUs (AMD EPYC).", "Our DFT code, r²SCAN single point with band energies (11 atoms, 192 k-points, bands at 193 k-points): 15 s on 16 vCPUs (AMD EPYC).", "Our DFT code, r²SCAN single point with density of states (11 atoms, 80 k-points, 640-point k-mesh for the density of states): 12 s on 16 vCPUs (AMD EPYC).", "Our DFT code, r²SCAN+SOC single point with density of states (11 atoms, 80 k-points, 640-point k-mesh for the density of states): 33 s on 16 vCPUs (AMD EPYC).", "Together these used 27 vCPU-minutes."]}}